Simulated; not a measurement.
{"formula": "HfIr2Si2", "space_group": "I4/mmm", "property": "optical response and colour of a metal", "method": {"name": "r²SCAN", "program": "dft", "known_error": "In our tests on 21 metals, its reflectance near 633 nm missed the measured one by 4 percentage points in the median, but by 19 to 28 in copper, TiN and AuAl₂, and in an earlier test by 38 in VN."}, "notes": ["The spectrum is that of independent particles, without local fields or spin–orbit coupling. The free electrons' damping isn't calculated, but taken as 0.1 eV. The transitions between bands are smeared by 0.1 eV, and their lifetimes, which would smooth peaks and dips, are left out.", "A reflectance is a flat surface's at normal incidence, and the colour is that of its mirror reflection in daylight. They and ε are means over polarisations. The film is free-standing and has that mean ε, and the sunlight is AM1.5G. The sphere is far smaller than the wavelength, and a value for a range is a mean over photon energy.", "The lowest plasmon is taken as the first energy at which ε₁ rises through zero with an ε₂ under 2, or under 5 if that zero is sharp. The strongest peak of energy loss can lie far higher. Over 8 eV ε₁ often grazes zero, so the plasmon can be many eV wide, and another zero could have counted. Its energy hasn't been tested against measurement."], "structure": {"cell": {"a": 3.957, "c": 9.78}, "sites": [["Hf", "2a", 0, 0, 0], ["Ir", "4d", 0, 0.5, 0.25], ["Si", "4e", 0, 0, 0.3841]], "relaxed_in": "r²SCAN", "starting_structure": "a calculated one from the Open Quantum Materials Database"}, "values": {"unscreened_plasma_energy_of_free_electrons_eV": 5.23, "least_unscreened_plasma_energy_over_polarisations_eV": 4.59, "polarisation_of_plasmon_and_onset": "along c", "lowest_plasmon_eV": 19.65, "interband_onset_eV": null, "reflectance_percent": {"450 nm": 42, "550 nm": 48, "633 nm": 53, "650 nm": 55}, "permittivity_at_633_nm": {"ε1": -0.58, "ε2": 16}, "interband_ε2": {"0.5 eV": 19, "0.75 eV": 21, "1 eV": 23, "1.25 eV": 24, "1.5 eV": 23, "2 eV": 15, "3 eV": 11, "5 eV": 9.9}, "plasmonic_quality_−ε1/ε2_at_633_nm": 0.04, "colour_CIELAB": {"L*": 75, "a*": 1, "b*": 7, "C*": 7}, "sunlight_absorbed_by_an_opaque_piece_percent": 45, "daylight_through_a_10_nm_film_percent": 31, "width_of_hyperbolic_range_eV": 0.0, "absorption_of_a_small_sphere_in_water_um2_per_um3": {"400 to 700 nm": 17, "700 to 1350 nm": 5.4}, "mean_interband_ε2_from_800_to_2500_nm": 22}, "ground_state": {"method": "r²SCAN", "program": "dft", "energy_above_hull_meV_per_atom": 82, "magnetic_order": "none"}, "notes_on_the_results": {"notes": ["The free electrons' plasma energy is 5.23 eV (4.6 across c and 6.3 along c). The plasmon is given for light polarised along c, where the crystal conducts best. That polarisation's ε₁ first rises through zero at 2.74 eV, but with an ε₂ of 7.1 that is too damped to count as a plasmon. The lowest zero that is sharp, or has little loss, is the plasmon at 19.65 eV.", "Up to 8 eV, the mean ε₂ of the transitions between bands has a local peak of 24 at 1.3 eV. For light polarised along c, the ε₂ of the transitions between bands is already over 1 at 0.3 eV, the lowest energy that is looked at, so no onset is given. A clear window, in which it stays under 1 just above the plasmon, is looked for only where the plasmon lies under 5 eV.", "At 633 nm, by axis, ε is 3.3 + 17i across c and −8.3 + 12i along c. Depending on the polarisation, it reflects 49% across c and 63% along c, a contrast of 15 points by the unrounded values.", "The absorption of a small sphere of it in water has no strong, clear peak between 0.5 and 5 eV, but rises to 42 μm² per μm³ by 5 eV. The sphere's plasmon needs ε₁ near −3.5 and a small ε₂.", "From 0.84 eV to 2.73 eV, ε₁ is negative for one polarisation and positive for another, and that is the widest of several such stretches. But to count as hyperbolic it has to be larger in size than ε₂ in both, and no such range is 0.05 eV wide. Within that stretch it comes nearest at 2.50 eV, where ε is 3.7 + 13i across c and −2.4 + 9.0i along c."]}, "run_times": {"this_property": ["r²SCAN single point with independent-particle optics (5 atoms, 864 k-points, 74 bands, k·p interpolation between the k-points): 49 s on 4 vCPUs (Intel Xeon)."]}}